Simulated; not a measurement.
{"formula": "Y8Sc", "space_group": "I4/mmm", "property": "a calculation that gave no result", "of": {"calculation": "the spins' linear response", "settings": {"transition": "Néel", "functional": "r2SCAN"}}, "method": {"name": "the spins' linear response, for the crystal as relaxed in r²SCAN", "program": "dft"}, "caution": "The crystal's structure or ground state is in some doubt; see the notes after the results.", "structure": {"cell": {"a": 10.783, "c": 5.071}, "sites": [["Y", "8h", 0.3381, 0.3381, 0], ["Y", "8i", 0.3329, 0, 0], ["Sc", "2a", 0, 0, 0]], "relaxed_in": "r²SCAN", "starting_structure": "a calculated one from the Alexandria database"}, "ground_state": {"method": "r²SCAN", "program": "dft", "energy_above_hull_meV_per_atom": 76, "magnetic_order": "antiferromagnetic"}, "notes_on_the_results": {"notes": ["The calculation in r²SCAN gave no ordering temperature. The response couldn't be completed, as happens where a moment dies on the finer mesh or the state is unstable, so there are no values.", "The remaining notes are on the crystal's structure and ground state.", "DFT often gives a metal weak moments that the real one lacks, so this one's may not be real.", "In its magnetic order, a distortion shifts atoms by up to 0.03 Å, which is averaged out in the structure that is given."]}, "run_times": {"this_calculation": ["r²SCAN single point (18 atoms, 32 k-points, spin-polarised, light settings): 13 s on 16 vCPUs (AMD EPYC).", "r²SCAN single point with exchange couplings, stopped by an error (18 atoms, 180 k-points, spin-polarised): 22 min on 32 vCPUs (AMD EPYC).", "Together these used 12 vCPU-hours."]}}